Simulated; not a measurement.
{"material": "Ge/Al₀.₈₇₅Ga₀.₁₂₅As on GaAs(110)", "family": "junctions between semiconductors of different families", "design": {"substrate": "GaAs", "face": "110", "first": "Ge", "second": "Al0.875Ga0.125As"}, "junction": "Ge/Al₀.₈₇₅Ga₀.₁₂₅As on GaAs(110)", "substrate": "GaAs", "face": "110", "method": "VASP. Each layer is strained to the substrate's lattice and relaxed in r²SCAN+rVV10. Its band edges are HSE06's, plus the shift that spin–orbit coupling gives the valence edge in r²SCAN. A superlattice of the two, relaxed in r²SCAN, lines them up. An alloy's conduction edge is the centre of its lowest unfolded valley. Its valence edge comes from the centre of its cell's three top levels, split again by the standard three-band formula, with its parents' calculated splitting under this strain and the cell's own strength of spin–orbit coupling.", "check_against_measurements": {"summary": "Against 14 measured junctions between families, the barrier for holes missed by 0.38 eV on average and by up to 0.75. Ten have germanium or its tin alloy as one side, six of them from one laboratory, and all ten steps came out too large in size. Only two join a III–V to a II–VI, and both came out about 0.2 eV too small. The other two, with silicon and copper chloride, came out 0.6 eV too small, and silicon-rich layers were left out of these rules after that was seen. Ten were measured on (001), where the offset depends on the interface's make-up, and all were calculated on (110). Barriers for electrons missed by 0.34 on average, their changes were no better than predicting none, and the gaps weren't scored.", "properties": {"barrier for holes": {"bar": "missed, with values 0.38 eV off on average against a bar of 0.34, though its error in a change is 0.17 where predicting no change has 0.49", "least_change_taken_as_resolved": "0.65 eV"}}, "failed": {"barrier for electrons": "an error in a change of 0.34 eV, against a bar of 0.17 and 0.33 for predicting no change"}}, "limits": "The atoms are at rest and the interfaces abrupt. Each layer is taken as coherent and uniform, whether or not it could be grown so. This method's gaps are mostly too small, by up to about 0.3 eV in cubic III–V compounds, 0.5 in cubic II–VI ones and 0.9 in ZnO, so it can close a narrow gap that is really open. Real interfaces between families mix and dope each other, which is left out. Against the centre of the top levels in cells of 256 atoms, in r²SCAN without spin–orbit coupling, an alloy's valence edge was mostly within 0.04 eV, but up to 0.12 too low in alloys of very unlike anions, whose highest, partly localised level lay up to 0.18 above it. The small cell also mixes the valleys, so the conduction edge can lie 0.3 eV above the cell's lowest level, and is then uncertain by about 0.1.", "definition": "A barrier is the step in energy that a carrier meets in passing from the first layer into the second, as the mean of the superlattice's two interfaces. For electrons it is the second layer's conduction edge less the first's, and for holes the first layer's valence edge less the second's.", "barriers_eV": {"HSE06": {"electrons": 0.081, "holes": 1.167}, "HSE06 with spin–orbit coupling": {"electrons": 0.081, "holes": 1.168}}, "alignment_as_calculated": "of type I, with both carriers in the first layer, though its smaller barrier is near enough to zero for the method's error to change the type", "first_layer": {"material": "Ge", "cell": "four atoms", "unstrained_a_by_Vegards_law_A": 5.65, "mean_strain_in_plane_percent": 0.02, "strain_along_growth_axis_percent": 0.04, "mean_tensile_stress_in_plane_GPa": -0.0, "mean_bond_lengths_A": {"Ge–Ge": 2.447}, "band_gap_eV": {"HSE06": 0.806, "HSE06 with spin–orbit coupling": 0.711}, "HSE06_valleys_above_conduction_edge_eV": {"L": [0.0, 0.0, -0.0, -0.0], "Γ": [0.08], "Δ": [0.24, 0.24, 0.24], "X": [0.44, 0.44, 0.44]}, "r2SCAN_splitting_of_top_two_valence_bands_eV": 0.002, "structure_before_relaxing": {"cell_A": [[3.996, 0.0, 0.0], [0.0, 5.651, 0.0], [0.0, 0.0, 3.995]], "symbols": ["Ge", "Ge", "Ge", "Ge"], "positions_A": [[0.0, 0.0, 0.999], [0.0, 1.413, 2.996], [1.998, 2.826, 2.996], [1.998, 4.238, 0.999]]}, "structure_after_relaxing": {"cell_A": [[3.996, 0.0, 0.0], [0.0, 5.651, 0.0], [0.0, 0.0, 3.997]], "symbols": ["Ge", "Ge", "Ge", "Ge"], "positions_A": [[0.0, 0.0, 0.999], [-0.0, 1.413, 2.998], [1.998, 2.826, 2.998], [1.998, 4.238, 0.999]]}}, "second_layer": {"material": "Al0.875Ga0.125As", "cell": "one special quasirandom structure of 32 atoms", "unstrained_a_by_Vegards_law_A": 5.664, "mean_strain_in_plane_percent": -0.23, "strain_along_growth_axis_percent": 0.16, "mean_tensile_stress_in_plane_GPa": -0.4, "mean_bond_lengths_A": {"Al–As": 2.45, "Ga–As": 2.453}, "band_gap_eV": {"HSE06": 2.055, "HSE06 with spin–orbit coupling": 1.961}, "HSE06_valleys_above_conduction_edge_eV": {"X": [0.02, 0.01, 0.0], "Δ": [0.14, 0.14, 0.12], "Γ": [0.64], "L": [0.7, 0.69, 0.66, 0.66]}, "splitting_of_top_two_valence_bands_from_its_parents_under_this_strain_eV": 0.02, "small_cells_own_highest_level_above_the_valence_edge_eV": -0.001, "structure_before_relaxing": {"cell_A": [[7.992, 0.0, 0.0], [0.0, 11.302, 0.0], [0.0, 0.0, 8.021]], "symbols": ["Al", "As", "Al", "As", "Al", "As", "Al", "As", "Al", "As", "Al", "As", "Al", "As", "Al", "As", "Al", "As", "Al", "As", "Ga", "As", "Al", "As", "Al", "As", "Al", "As", "Al", "As", "Ga", "As"], "positions_A": [[0.0, 0.0, 1.003], [0.0, 1.413, 3.008], [1.998, 2.826, 3.008], [1.998, 4.238, 1.003], [0.0, 0.0, 5.013], [0.0, 1.413, 7.019], [1.998, 2.826, 7.019], [1.998, 4.238, 5.013], [0.0, 5.651, 1.003], [0.0, 7.064, 3.008], [1.998, 8.476, 3.008], [1.998, 9.889, 1.003], [0.0, 5.651, 5.013], [0.0, 7.064, 7.019], [1.998, 8.476, 7.019], [1.998, 9.889, 5.013], [3.996, 0.0, 1.003], [3.996, 1.413, 3.008], [5.994, 2.826, 3.008], [5.994, 4.238, 1.003], [3.996, 0.0, 5.013], [3.996, 1.413, 7.019], [5.994, 2.826, 7.019], [5.994, 4.238, 5.013], [3.996, 5.651, 1.003], [3.996, 7.064, 3.008], [5.994, 8.476, 3.008], [5.994, 9.889, 1.003], [3.996, 5.651, 5.013], [3.996, 7.064, 7.019], [5.994, 8.476, 7.019], [5.994, 9.889, 5.013]]}, "structure_after_relaxing": {"cell_A": [[7.992, 0.0, 0.0], [0.0, 11.302, 0.0], [0.0, 0.0, 8.023]], "symbols": ["Al", "As", "Al", "As", "Al", "As", "Al", "As", "Al", "As", "Al", "As", "Al", "As", "Al", "As", "Al", "As", "Al", "As", "Ga", "As", "Al", "As", "Al", "As", "Al", "As", "Al", "As", "Ga", "As"], "positions_A": [[0.001, 0.001, 1.001], [-0.001, 1.41, 3.008], [1.997, 2.826, 3.01], [1.999, 4.237, 1.002], [0.001, 0.004, 5.016], [0.0, 1.412, 7.021], [1.997, 2.826, 7.019], [1.998, 4.239, 5.015], [-0.002, 5.653, 1.004], [0.0, 7.064, 3.01], [1.999, 8.479, 3.008], [1.997, 9.888, 1.003], [-0.002, 5.653, 5.014], [0.003, 7.062, 7.019], [1.999, 8.482, 7.021], [1.995, 9.887, 5.014], [3.995, -0.002, 1.001], [3.997, 1.411, 3.006], [5.994, 2.826, 3.01], [5.993, 4.235, 1.003], [3.996, -0.0, 5.016], [3.996, 1.413, 7.023], [5.994, 2.826, 7.019], [5.994, 4.237, 5.014], [3.997, 5.653, 1.004], [3.995, 7.062, 3.009], [5.992, 8.475, 3.007], [5.994, 9.889, 1.005], [3.997, 5.653, 5.014], [3.993, 7.061, 7.02], [5.992, 8.478, 7.02], [5.997, 9.888, 5.012]]}}, "superlattice_before_relaxing": {"cell_A": [[7.992, 0.0, 0.0], [0.0, 11.302, 0.0], [0.0, 0.0, 32.034]], "symbols": ["Ge", "Ge", "Ge", "Ge", "Ge", "Ge", "Ge", "Ge", "Ge", "Ge", "Ge", "Ge", "Ge", "Ge", "Ge", "Ge", "Ge", "Ge", "Ge", "Ge", "Ge", "Ge", "Ge", "Ge", "Ge", "Ge", "Ge", "Ge", "Ge", "Ge", "Ge", "Ge", "Ge", "Ge", "Ge", "Ge", "Ge", "Ge", "Ge", "Ge", "Ge", "Ge", "Ge", "Ge", "Ge", "Ge", "Ge", "Ge", "Ge", "Ge", "Ge", "Ge", "Ge", "Ge", "Ge", "Ge", "Ge", "Ge", "Ge", "Ge", "Ge", "Ge", "Ge", "Ge", "Al", "As", "Al", "As", "Al", "As", "Al", "As", "Al", "As", "Al", "As", "Al", "As", "Al", "As", "Al", "As", "Al", "As", "Ga", "As", "Al", "As", "Al", "As", "Al", "As", "Al", "As", "Ga", "As", "Al", "As", "Al", "As", "Al", "As", "Al", "As", "Al", "As", "Al", "As", "Al", "As", "Al", "As", "Al", "As", "Al", "As", "Ga", "As", "Al", "As", "Al", "As", "Al", "As", "Al", "As", "Ga", "As"], "positions_A": [[0.0, 0.0, 0.999], [0.0, 1.413, 2.998], [1.998, 2.826, 2.998], [1.998, 4.238, 0.999], [0.0, 0.0, 4.996], [0.0, 1.413, 6.994], [1.998, 2.826, 6.994], [1.998, 4.238, 4.996], [0.0, 0.0, 8.993], [0.0, 1.413, 10.991], [1.998, 2.826, 10.991], [1.998, 4.238, 8.993], [0.0, 0.0, 12.99], [0.0, 1.413, 14.988], [1.998, 2.826, 14.988], [1.998, 4.238, 12.99], [0.0, 5.651, 0.999], [0.0, 7.064, 2.998], [1.998, 8.477, 2.998], [1.998, 9.889, 0.999], [0.0, 5.651, 4.996], [0.0, 7.064, 6.994], [1.998, 8.477, 6.994], [1.998, 9.889, 4.996], [0.0, 5.651, 8.993], [0.0, 7.064, 10.991], [1.998, 8.477, 10.991], [1.998, 9.889, 8.993], [0.0, 5.651, 12.99], [0.0, 7.064, 14.988], [1.998, 8.477, 14.988], [1.998, 9.889, 12.99], [3.996, 0.0, 0.999], [3.996, 1.413, 2.998], [5.994, 2.826, 2.998], [5.994, 4.238, 0.999], [3.996, 0.0, 4.996], [3.996, 1.413, 6.994], [5.994, 2.826, 6.994], [5.994, 4.238, 4.996], [3.996, 0.0, 8.993], [3.996, 1.413, 10.991], [5.994, 2.826, 10.991], [5.994, 4.238, 8.993], [3.996, 0.0, 12.99], [3.996, 1.413, 14.988], [5.994, 2.826, 14.988], [5.994, 4.238, 12.99], [3.996, 5.651, 0.999], [3.996, 7.064, 2.998], [5.994, 8.477, 2.998], [5.994, 9.889, 0.999], [3.996, 5.651, 4.996], [3.996, 7.064, 6.994], [5.994, 8.477, 6.994], [5.994, 9.889, 4.996], [3.996, 5.651, 8.993], [3.996, 7.064, 10.991], [5.994, 8.477, 10.991], [5.994, 9.889, 8.993], [3.996, 5.651, 12.99], [3.996, 7.064, 14.988], [5.994, 8.477, 14.988], [5.994, 9.889, 12.99], [0.001, 0.001, 16.989], [7.991, 1.41, 18.996], [1.997, 2.826, 18.998], [1.999, 4.237, 16.989], [0.001, 0.004, 21.004], [0.0, 1.412, 23.008], [1.997, 2.826, 23.006], [1.998, 4.239, 21.003], [7.99, 5.653, 16.991], [0.0, 7.064, 18.997], [1.999, 8.479, 18.995], [1.997, 9.888, 16.991], [7.99, 5.653, 21.001], [0.003, 7.062, 23.007], [1.999, 8.482, 23.009], [1.995, 9.887, 21.002], [3.995, 11.3, 16.989], [3.997, 1.411, 18.994], [5.994, 2.826, 18.998], [5.993, 4.235, 16.99], [3.996, 11.302, 21.003], [3.996, 1.413, 23.01], [5.994, 2.826, 23.006], [5.994, 4.237, 21.002], [3.997, 5.653, 16.991], [3.995, 7.062, 18.996], [5.992, 8.475, 18.995], [5.994, 9.889, 16.993], [3.997, 5.653, 21.001], [3.993, 7.061, 23.008], [5.992, 8.478, 23.008], [5.997, 9.888, 20.999], [0.001, 0.001, 25.012], [7.991, 1.41, 27.019], [1.997, 2.826, 27.021], [1.999, 4.237, 25.013], [0.001, 0.004, 29.027], [0.0, 1.412, 31.032], [1.997, 2.826, 31.029], [1.998, 4.239, 29.026], [7.99, 5.653, 25.014], [0.0, 7.064, 27.02], [1.999, 8.479, 27.018], [1.997, 9.888, 25.014], [7.99, 5.653, 29.024], [0.003, 7.062, 31.03], [1.999, 8.482, 31.032], [1.995, 9.887, 29.025], [3.995, 11.3, 25.012], [3.997, 1.411, 27.017], [5.994, 2.826, 27.021], [5.993, 4.235, 25.014], [3.996, 11.302, 29.026], [3.996, 1.413, 31.033], [5.994, 2.826, 31.029], [5.994, 4.237, 29.025], [3.997, 5.653, 25.014], [3.995, 7.062, 27.019], [5.992, 8.475, 27.018], [5.994, 9.889, 25.016], [3.997, 5.653, 29.024], [3.993, 7.061, 31.031], [5.992, 8.478, 31.031], [5.997, 9.888, 29.022]]}, "superlattice_after_relaxing": {"cell_A": [[7.992, 0.0, 0.0], [0.0, 11.302, 0.0], [0.0, 0.0, 32.034]], "symbols": ["Ge", "Ge", "Ge", "Ge", "Ge", "Ge", "Ge", "Ge", "Ge", "Ge", "Ge", "Ge", "Ge", "Ge", "Ge", "Ge", "Ge", "Ge", "Ge", "Ge", "Ge", "Ge", "Ge", "Ge", "Ge", "Ge", "Ge", "Ge", "Ge", "Ge", "Ge", "Ge", "Ge", "Ge", "Ge", "Ge", "Ge", "Ge", "Ge", "Ge", "Ge", "Ge", "Ge", "Ge", "Ge", "Ge", "Ge", "Ge", "Ge", "Ge", "Ge", "Ge", "Ge", "Ge", "Ge", "Ge", "Ge", "Ge", "Ge", "Ge", "Ge", "Ge", "Ge", "Ge", "Al", "As", "Al", "As", "Al", "As", "Al", "As", "Al", "As", "Al", "As", "Al", "As", "Al", "As", "Al", "As", "Al", "As", "Ga", "As", "Al", "As", "Al", "As", "Al", "As", "Al", "As", "Ga", "As", "Al", "As", "Al", "As", "Al", "As", "Al", "As", "Al", "As", "Al", "As", "Al", "As", "Al", "As", "Al", "As", "Al", "As", "Ga", "As", "Al", "As", "Al", "As", "Al", "As", "Al", "As", "Ga", "As"], "positions_A": [[0.005, 0.023, 1.04], [-0.001, 1.512, 2.988], [1.998, 2.926, 2.998], [1.999, 4.264, 0.955], [0.0, 0.087, 4.985], [-0.0, 1.497, 6.987], [1.998, 2.911, 7.002], [1.998, 4.321, 5.003], [-0.0, 0.086, 8.987], [-0.0, 1.498, 10.984], [1.998, 2.912, 11.004], [1.998, 4.323, 9.002], [-0.0, 0.1, 12.986], [-0.0, 1.437, 15.029], [1.997, 2.846, 14.944], [1.998, 4.338, 13.0], [-0.0, 5.674, 1.038], [0.002, 7.16, 2.987], [1.998, 8.578, 3.002], [1.999, 9.912, 0.957], [0.001, 5.737, 4.985], [0.0, 7.148, 6.987], [1.998, 8.562, 7.003], [1.998, 9.975, 5.005], [0.0, 5.737, 8.987], [-0.0, 7.149, 10.984], [1.998, 8.563, 11.004], [1.998, 9.974, 9.003], [-0.0, 5.751, 12.986], [-0.0, 7.087, 15.03], [1.997, 8.496, 14.943], [1.998, 9.989, 13.0], [3.992, 0.024, 1.036], [3.997, 1.512, 2.987], [5.994, 2.928, 3.0], [5.993, 4.263, 0.957], [3.996, 0.086, 4.984], [3.996, 1.497, 6.987], [5.994, 2.911, 7.003], [5.994, 4.323, 5.005], [3.996, 0.085, 8.987], [3.996, 1.498, 10.984], [5.994, 2.912, 11.004], [5.994, 4.323, 9.003], [3.996, 0.1, 12.987], [3.996, 1.438, 15.03], [5.994, 2.846, 14.944], [5.994, 4.338, 13.0], [3.997, 5.675, 1.04], [3.994, 7.161, 2.988], [5.994, 8.57, 3.003], [5.994, 9.92, 0.968], [3.995, 5.737, 4.985], [3.995, 7.148, 6.987], [5.994, 8.561, 7.001], [5.994, 9.974, 5.003], [3.996, 5.737, 8.987], [3.996, 7.149, 10.984], [5.994, 8.563, 11.004], [5.994, 9.974, 9.001], [3.996, 5.751, 12.986], [3.996, 7.088, 15.029], [5.994, 8.496, 14.944], [5.994, 9.989, 13.0], [-0.0, -0.042, 16.996], [7.991, 1.327, 19.026], [1.997, 2.734, 19.007], [1.998, 4.181, 17.018], [0.001, -0.076, 21.023], [0.0, 1.335, 23.019], [1.998, 2.748, 23.002], [1.998, 4.16, 21.001], [7.991, 5.608, 16.997], [-0.0, 6.98, 19.027], [1.999, 8.387, 19.004], [1.997, 9.832, 17.016], [7.99, 5.572, 21.021], [0.003, 6.984, 23.018], [1.999, 8.402, 23.004], [1.995, 9.808, 21.0], [3.995, 11.258, 16.996], [3.996, 1.328, 19.023], [5.994, 2.734, 19.006], [5.993, 4.181, 17.017], [3.996, 11.222, 21.022], [3.996, 1.337, 23.021], [5.994, 2.748, 23.002], [5.994, 4.159, 21.0], [3.995, 5.608, 16.995], [3.995, 6.978, 19.026], [5.992, 8.385, 19.004], [5.994, 9.833, 17.017], [3.997, 5.572, 21.021], [3.993, 6.983, 23.018], [5.993, 8.4, 23.002], [5.997, 9.811, 20.998], [0.0, -0.079, 25.015], [7.991, 1.332, 27.018], [1.998, 2.745, 27.0], [1.999, 4.16, 25.001], [-0.001, -0.09, 29.015], [0.001, 1.357, 31.001], [1.997, 2.785, 31.021], [1.998, 4.157, 28.994], [7.99, 5.574, 25.018], [-0.0, 6.984, 27.021], [1.999, 8.396, 26.998], [1.997, 9.81, 25.002], [7.989, 5.564, 29.018], [-0.004, 7.013, 31.004], [2.0, 8.435, 31.025], [1.995, 9.801, 28.993], [3.996, 11.22, 25.013], [3.996, 1.333, 27.013], [5.994, 2.744, 27.0], [5.993, 4.158, 25.002], [3.999, 11.208, 29.014], [3.996, 1.359, 30.999], [5.995, 2.783, 31.023], [5.994, 4.153, 28.993], [3.998, 5.574, 25.017], [3.996, 6.983, 27.02], [5.992, 8.394, 27.002], [5.994, 9.811, 25.006], [3.999, 5.563, 29.018], [4.001, 7.011, 31.005], [5.993, 8.456, 31.056], [5.998, 9.799, 28.998]]}, "run_times": ["r²SCAN+rVV10 relaxation of a strained layer in VASP, 2 runs (4 to 32 atoms): 121 to 353 s each on 16 vCPUs (AMD EPYC).", "r²SCAN and HSE06 levels of a strained layer in VASP, 2 runs (4 to 32 atoms): 413 to 698 s each on 16 vCPUs (AMD EPYC).", "r²SCAN levels of a strained layer, without and with spin–orbit coupling, in VASP, 2 runs (4 to 32 atoms): 45 to 257 s each on 16 vCPUs (AMD EPYC, Intel Xeon).", "r²SCAN relaxation of the superlattice in VASP (128 atoms): 1,450 s on 60 vCPUs (AMD EPYC)."]}